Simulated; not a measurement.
{"formula": "Bi2Se3", "space_group": "P2_1/m", "property": "lattice thermal conductivity", "of": {"temperature_K": 600}, "method": {"name": "the phonons' Boltzmann equation with three-phonon, four-phonon and isotope scattering, and wave-like tunnelling between branches, on forces from r²SCAN+rVV10", "program": "The DFT code, phono3py 4.13 and FourPhonon 1.3, with our own scripts for the force constants", "known_error": "In our tests near 300 K, some in PBEsol, crystals that were too anharmonic for this method or had imaginary modes came out at 0.3 to 4 times the measured value."}, "notes": ["An element's sites are numbered in the order in which the structure lists them.", "Wavevectors q are in the reciprocal axes of the conventional cell.", "The vibrations are calculated without spin–orbit coupling, which can shift them with such heavy atoms.", "The remaining notes are on the crystal's structure and ground state.", "Without spin–orbit coupling, the gap in r²SCAN+rVV10 of a compound of Pb, Bi or Po can be far wider than the real one, as it is in PbTe and Bi₂Te₃.", "With spin–orbit coupling a gap in r²SCAN+rVV10 is usually too narrow, so it needn't be nearer the real one than the gap without."], "caution": "Some of these results are doubtful; see the notes after them.", "values": {"conductivity_W_per_m_K": null}, "structure": {"cell": {"a": 7.2, "b": 4.139, "c": 10.261, "beta": 88.39}, "sites": [["Bi", "2e", 0.0953, 0.25, 0.1455], ["Bi", "2e", 0.747, 0.25, 0.5175], ["Se", "2e", 0.0756, 0.25, 0.6666], ["Se", "2e", 0.4246, 0.25, 0.329], ["Se", "2e", 0.752, 0.25, 0.0148]], "relaxed_in": "r²SCAN+rVV10", "starting_structure": "a calculated one from the Alexandria database"}, "ground_state": {"method": "r²SCAN+rVV10", "program": "dft", "energy_above_hull_meV_per_atom": 13, "magnetic_order": "none"}, "notes_on_the_results": {"notes": ["The conductivity isn't settled, since at 600 K the calculated widths of its phonons are on average 9.4% of their frequencies, and we trust this perturbation theory only up to 8%. The fitted force constants give no imaginary phonon.", "The solution itself came to 0.78 W/(m K), as a mean over directions. That and the figures below may be far off, and count as no values. In our tests, crystals that were too anharmonic mostly came out at 0.4 to 0.9 times their measured conductivities, but CuI at 4 times. The force constants were fitted to the forces in 142 randomly displaced supercells, with Born charges found by perturbation theory with r²SCAN.", "By direction, the solution came to 0.49 W/(m K) along a, 1.18 along b and 0.69 along c, and its principal values are 0.41, 0.76 and 1.18. The lowest lies 27° from the normal to b and c.", "The heat capacity is 1.35 MJ/(m³ K). In displacements as large as classical thermal motion's, the cubic forces are 28% of the harmonic ones. The strongest bonds set that figure, which says little of a loosely held atom. Over all the modes, most of which carry little heat, the phonons' widths are on average 9.4% of their frequencies. Four-phonon collisions make 15% of the scattering of those that carry the heat.", "Half of the heat is carried by phonons below 23 cm⁻¹, and nine tenths below 90, in a spectrum that reaches 180. Half is carried by free paths of over 14 nm, in modes that hold 0.99% of the heat capacity. Half is carried by phonons that are faster than 1.3 km/s, and half by those that live longer than 9.3 ps. These medians follow whichever modes still carry the heat, so more scattering can raise them. Those figures are of the mean over directions. In the worst one, half of the heat is carried by modes that hold 0.13% of the heat capacity, and the carriers' velocities have a median component that way of 0.86 km/s, and their lifetimes a median of 25 ps. In the best, those are 0.94%, 1.2 km/s and 8.0 ps.", "By frequency, in steps of 20 cm⁻¹ from zero, the shares of the heat are 43, 35, 7, 5, 3 and 5%, with 4% above 120. By branch, counted from the lowest at each wavevector, the first 6 carry 30, 23, 23, 2, 2 and 1%, and the other 24 together 19%.", "These are the 8 modes with the largest shares of the heat on this mesh of 945 wavevectors, each with its number of equivalent wavevectors, its frequency, speed and lifetime, and their joint share: branch 3 at q = (0, 1/15, 0), ×2, 17 cm⁻¹, 3.0 km/s, 25 ps, 2.4%; branch 3 at q = (1/9, 1/15, 0), ×4, 19 cm⁻¹, 2.7 km/s, 20 ps, 2.4%; branch 3 at q = (1/9, 0, 0), ×2, 11 cm⁻¹, 2.3 km/s, 44 ps, 2.3%; branch 1 at q = (0, 1/15, 0), ×2, 8 cm⁻¹, 1.5 km/s, 100 ps, 2.2%; branch 1 at q = (1/9, 0, 0), ×2, 7 cm⁻¹, 1.2 km/s, 140 ps, 2.0%; branch 3 at q = (0, 0, 1/7), ×2, 13 cm⁻¹, 2.8 km/s, 29 ps, 1.9%; branch 1 at q = (0, 1/15, 1/7), ×4, 10 cm⁻¹, 1.5 km/s, 46 ps, 1.6%; branch 3 at q = (0, 1/15, 1/7), ×4, 21 cm⁻¹, 2.9 km/s, 10.0 ps, 1.4%. The modes nearest Γ also stand for the longer waves that the mesh misses, so their shares, and those of the lowest frequencies, depend on the mesh. The four-phonon rates are sampled at random, so the lifetime and share of a mode that is scattered mostly that way can be far off.", "It would be 14% higher without four-phonon scattering, the same with one isotope of each element, and the same by relaxation times, which treat every collision as resisting the flow. Tunnelling between modes gives 28% of it, or 0.22 W/(m K), which is left out of the shares of the heat above. Our own correction for the longest sound waves, which phono3py's mesh samples poorly, gives 9% of the conductivity. In grains of 100 nm, whose walls scatter every phonon, it is 0.66 W/(m K), or 85% as much. That includes 0.22 W/(m K) of tunnelling, which was calculated again with the walls' scattering added to the modes' widths. Of the heat in those grains, tunnelling aside, half is carried below 26 cm⁻¹ and nine tenths below 102, and the lowest three branches carry 70%. With tunnelling, the conductivity within such a grain is 0.40 W/(m K) along a, 1.01 along b and 0.58 along c. Tunnelling isn't calculated again for the mean values without four-phonon scattering and with one isotope of each element, but is held at 0.22 W/(m K).", "By the fitted force constants, the lowest optical mode at Γ is 38 cm⁻¹, with 76% of its kinetic energy on Bi (51% on Bi1 and 25% on Bi2) and 24% on Se (14% on Se3); and the lowest mode of the waves that double the cell, at q = (1/2, 0, 1/2), is 16 cm⁻¹, with 63% of its kinetic energy on Bi (42% on Bi1 and 20% on Bi2) and 37% on Se (17% on Se3 and 13% on Se2). Under 40 cm⁻¹ the fit can be off by tens of cm⁻¹, and can hide a weak instability. A mode can be low because its atoms are heavy, so these shares needn't show which atom is held most loosely.", "At 600 K its phonons are strongly damped. Heat then also shifts their frequencies, which is left out, and can change the value by a third or more.", "A separate calculation of its harmonic spectrum, by frozen waves, found no imaginary mode at its own wavevectors.", "The remaining notes are on the crystal's structure and ground state.", "The crystal lies 13 meV per atom above another structure of this formula, a measured one (COD 9011965) in space group R-3m."]}, "run_times": {"this_property": ["Drawing of randomly displaced supercells: 2 s on 4 vCPUs (Intel Xeon).", "r²SCAN+rVV10 single point, 146 runs: from 8 s (30 atoms, 8 k-points) to 65 s (50 atoms, 24 k-points) on 16 vCPUs (AMD EPYC), summing to 43 min.", "r²SCAN DFPT permittivity and Born charges with their ground state (10 atoms, 72 k-points, 320-point k-mesh for the density and further k-points of its own for the field's response): 1.8 min on 16 vCPUs (AMD EPYC).", "phono3py and FourPhonon, phonon Boltzmann transport with three-phonon scattering and randomly sampled four-phonon processes, after a fit of force constants to given forces (10 atoms, 945 three-phonon q-points): 5.5 min on 16 vCPUs (AMD EPYC).", "Together these used 13 vCPU-hours."]}}